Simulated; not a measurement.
{"material": "TaPd₃ on GaP(001)", "family": "metallic compounds on III–V and II–VI semiconductors", "design": {"semiconductor": "GaP", "face": "(001)", "contact": "TaPd3"}, "name": "TaPd₃ on GaP(001)", "semiconductor": "GaP", "semiconductor_face": "(001)", "contact": "TaPd3", "contact_structure": "relaxed from COD 1523443", "contact_space_group": "I4/mmm", "spin": "none, so any magnetic order is left out", "terminating_element": null, "segregated_element": null, "method": "Periodic cells of alternating semiconductor and contact, each with two interfaces and its own orientation of the contact, which takes the strain. The learned potential PET-MAD chose each cell's endings and arrangement. Our DFT code then relaxed all but the semiconductor's middle in r²SCAN (PAW, 480 eV). A barrier joins r²SCAN's Fermi level to the bulk's HSE06 band edges through the electrostatic potential in that middle, with spin–orbit coupling in the valence edge. It and the interface energy are means of the cell's two interfaces. The interface energy is against the bulk semiconductor and the strained contact, whose strain energy is the learned potential's, at the chemical potentials given, which are in the middle of any range that is left free, and against the pure element for any added atoms. That with no reservoir has each cell at the potentials that favour it least, of those that the two crystals allow. A relaxation has settled once its forces are under 0.12 eV/Å and the next step promises under 0.03 eV, or once they are under 0.35 eV/Å and two steps have gained under 0.03 eV.", "check_against_measurements": {"summary": "This method failed its comparison with measurements on such contacts. Against 47 published barriers of cleanly laid contacts on III–V crystals, nearly all pure metals and two on an antimony-covered face, it was 0.30 eV off (root mean square), and 0.19 eV too low on average. The difference between two contacts on one crystal was 0.22 eV off, which is worse than the 0.17 eV of predicting none, though the difference between two semiconductors under one metal did beat that. These compounds, the ordered alloys and interface energies are unchecked. So these values are this method's, and aren't known to be a real contact's.", "properties": {}}, "notes": ["every interface is clean and at 0 K; the search lets the outer 3 to 4 Å of each crystal mix, which for a reactive metal can take up most or all of the contact, as that may be only 11 Å thick", "the search is short and can miss the lowest arrangement, and the barriers have no image lowering or band bending", "the k-mesh is shifted to leave out the zone's centre, so states at a band's very edge aren't sampled; a negative barrier means that the Fermi level lies in the band, and its size is rough", "VASP supplied the band edges' small steps from the k-mesh to the true extrema, and the spin–orbit shift"], "caution": "Some of these results are doubtful; see the notes after them.", "electron_barrier_eV": 1.14, "hole_barrier_eV": 1.09, "hse06_band_gap_eV": 2.23, "interface_energy_J_per_m2": 0.51, "interface_energy_with_no_reservoir_J_per_m2": 1.12, "values_are": "means over the cells", "cells_without_a_result": 0, "barrier_standard_error_eV": 0.1, "barrier_standard_error_is": "from the 0.14 eV by which such a contact's cells usually scatter", "chemical_potentials_against_the_elements_eV": {"Ga": -0.53, "P": -0.53, "Ta": -0.98, "Pd": -0.33}, "cells": [{"contact_face": "(001)", "contact_strains_percent": [-1.1, -1.1], "area_angstrom2": 59.4, "formula": "Ga32P36Pd44Ta12", "electron_barrier_eV": 1.08, "hole_barrier_eV": 1.16, "interface_energy_J_per_m2": 0.44, "k_mesh": [4, 4, 1], "largest_force_eV_per_angstrom": 0.06, "relaxation_settled": true, "thickest_mixed_layer_angstrom": 0.0, "contact_atoms": 56, "contact_atoms_over_3.6_angstrom_from_the_semiconductors": 32, "structure_from_the_learned_potential": {"lattice_angstrom": [[7.707, 0.0, 0.0], [0.0, 7.707, 0.0], [-0.003, -0.001, 36.978]], "species": ["Ta", "Ta", "Ta", "Ta", "Pd", "Pd", "Pd", "Pd", "Pd", "Pd", "Pd", "Pd", "Pd", "Pd", "Pd", "Pd", "P", "P", "P", "P", "Ga", "Ga", "Ga", "Ga", "P", "P", "P", "P", "Ga", "Ga", "Ga", "Ga", "P", "P", "P", "P", "Ga", "Ga", "Ga", "Ga", "P", "P", "P", "P", "Ga", "Ga", "Ga", "Ga", "P", "P", "P", "P", "Ga", "Ga", "Ga", "Ga", "P", "P", "P", "P", "Ga", "Ga", "Ga", "Ga", "P", "P", "P", "P", "Ga", "Ga", "Ga", "Ga", "P", "P", "P", "P", "Ga", "Ga", "Ga", "Ga", "P", "P", "P", "P", "Pd", "Pd", "Pd", "Pd", "Pd", "Pd", "Pd", "Pd", "Pd", "Pd", "Pd", "Pd", "Ta", "Ta", "Ta", "Ta", "Pd", "Pd", "Pd", "Pd", "Pd", "Pd", "Pd", "Pd", "Pd", "Pd", "Pd", "Pd", "Ta", "Ta", "Ta", "Ta", "Pd", "Pd", "Pd", "Pd", "Pd", "Pd", "Pd", "Pd"], "cartesian_positions_angstrom": [[1.931, 7.701, -13.806], [5.785, 3.847, -13.806], [1.931, 3.847, -13.806], [5.785, -0.007, -13.806], [3.859, 1.92, -13.72], [3.859, 5.774, -13.72], [0.005, 1.92, -13.72], [0.005, 5.774, -13.72], [1.933, 1.916, -11.835], [5.787, 1.917, -11.835], [5.787, 5.77, -11.835], [1.933, 5.771, -11.835], [3.86, 3.847, -11.718], [3.86, -0.007, -11.718], [0.007, 3.847, -11.718], [0.006, -0.007, -11.718], [0.003, 5.775, -10.28], [3.857, 5.775, -10.28], [0.003, 1.922, -10.28], [3.857, 1.922, -10.28], [5.783, 5.778, -8.847], [1.93, 5.778, -8.847], [5.783, 1.924, -8.847], [1.93, 1.924, -8.847], [1.93, 3.851, -7.494], [1.928, -0.003, -7.494], [5.781, -0.003, -7.494], [5.779, 3.85, -7.494], [3.855, 3.854, -6.124], [3.855, 0.001, -6.124], [0.001, 3.854, -6.126], [0.001, 0.001, -6.125], [3.854, 5.781, -4.769], [3.854, 1.927, -4.769], [0.0, 5.781, -4.769], [0.0, 1.927, -4.769], [5.781, 1.927, -3.406], [5.781, 5.781, -3.406], [1.927, 1.927, -3.406], [1.927, 5.781, -3.406], [5.781, 3.854, -2.044], [5.781, 0.0, -2.044], [1.927, 3.854, -2.044], [1.927, 0.0, -2.044], [0.0, 0.0, -0.681], [0.0, 3.854, -0.681], [3.854, 0.0, -0.681], [3.854, 3.854, -0.681], [0.0, 1.927, 0.681], [0.0, 5.781, 0.681], [3.854, 1.927, 0.681], [3.854, 5.781, 0.681], [1.927, 5.781, 2.044], [1.927, 1.927, 2.044], [5.781, 5.781, 2.044], [5.781, 1.927, 2.044], [1.927, 0.0, 3.406], [1.927, 3.854, 3.406], [5.781, 0.0, 3.406], [5.781, 3.854, 3.406], [3.854, 3.854, 4.769], [3.854, 0.0, 4.769], [7.708, 3.854, 4.769], [7.708, 0.0, 4.769], [3.85, 5.78, 6.136], [3.851, 1.926, 6.136], [7.707, 5.78, 6.136], [7.707, 1.926, 6.136], [5.78, 1.927, 7.489], [5.78, 5.781, 7.488], [1.926, 1.927, 7.491], [1.926, 5.781, 7.491], [1.926, 7.707, 8.86], [1.926, 3.853, 8.86], [5.78, 3.854, 8.858], [5.78, 7.707, 8.858], [3.853, 3.85, 10.212], [3.853, 7.704, 10.212], [-0.001, 3.85, 10.212], [-0.001, 7.704, 10.212], [3.857, 5.776, 11.644], [0.003, 1.923, 11.644], [3.857, 1.923, 11.644], [0.003, 5.776, 11.644], [1.931, 1.92, 13.08], [1.931, 5.774, 13.08], [5.784, 5.773, 13.08], [5.784, 1.921, 13.08], [3.859, 7.702, 13.196], [3.858, 3.848, 13.196], [0.005, 3.848, 13.196], [0.004, 7.702, 13.196], [3.855, 1.922, 15.082], [0.002, 5.776, 15.082], [0.002, 1.922, 15.082], [3.855, 5.776, 15.082], [1.928, 7.704, 15.172], [1.928, 3.85, 15.172], [5.782, 3.85, 15.172], [5.782, 7.704, 15.172], [1.93, 5.776, 17.137], [1.93, 1.923, 17.137], [5.784, 5.776, 17.137], [5.784, 1.923, 17.137], [3.856, 7.703, 17.143], [3.856, 3.849, 17.143], [0.003, 7.703, 17.143], [0.003, 3.849, 17.143], [1.928, 7.702, 19.168], [1.928, 3.848, 19.168], [5.782, 7.702, 19.168], [5.782, 3.848, 19.168], [0.001, 1.922, 19.173], [0.001, 5.776, 19.173], [3.855, 1.922, 19.173], [3.855, 5.776, 19.173], [0.003, 7.701, 21.204], [0.003, 3.847, 21.204], [3.856, 7.701, 21.204], [3.856, 3.847, 21.204], [1.93, 1.92, 21.197], [1.93, 5.774, 21.197], [5.783, 1.92, 21.197], [5.783, 5.774, 21.197]]}, "structure_relaxed_in_r2scan": {"lattice_angstrom": [[7.707, 0.0, 0.0], [0.0, 7.707, 0.0], [-0.001, -0.002, 37.046]], "species": ["Ta", "Ta", "Ta", "Ta", "Pd", "Pd", "Pd", "Pd", "Pd", "Pd", "Pd", "Pd", "Pd", "Pd", "Pd", "Pd", "P", "P", "P", "P", "Ga", "Ga", "Ga", "Ga", "P", "P", "P", "P", "Ga", "Ga", "Ga", "Ga", "P", "P", "P", "P", "Ga", "Ga", "Ga", "Ga", "P", "P", "P", "P", "Ga", "Ga", "Ga", "Ga", "P", "P", "P", "P", "Ga", "Ga", "Ga", "Ga", "P", "P", "P", "P", "Ga", "Ga", "Ga", "Ga", "P", "P", "P", "P", "Ga", "Ga", "Ga", "Ga", "P", "P", "P", "P", "Ga", "Ga", "Ga", "Ga", "P", "P", "P", "P", "Pd", "Pd", "Pd", "Pd", "Pd", "Pd", "Pd", "Pd", "Pd", "Pd", "Pd", "Pd", "Ta", "Ta", "Ta", "Ta", "Pd", "Pd", "Pd", "Pd", "Pd", "Pd", "Pd", "Pd", "Pd", "Pd", "Pd", "Pd", "Ta", "Ta", "Ta", "Ta", "Pd", "Pd", "Pd", "Pd", "Pd", "Pd", "Pd", "Pd"], "cartesian_positions_angstrom": [[1.929, 7.703, -13.825], [5.783, 3.85, -13.825], [1.929, 3.85, -13.825], [5.783, -0.004, -13.825], [3.856, 1.923, -13.735], [3.856, 5.777, -13.735], [0.002, 1.923, -13.735], [0.002, 5.777, -13.735], [1.929, 1.922, -11.858], [5.782, 1.922, -11.858], [5.782, 5.776, -11.858], [1.929, 5.776, -11.858], [3.856, 3.849, -11.681], [3.856, -0.004, -11.681], [0.002, 3.849, -11.681], [0.002, -0.004, -11.681], [0.001, 5.776, -10.246], [3.854, 5.776, -10.247], [0.001, 1.923, -10.246], [3.854, 1.923, -10.247], [5.781, 5.779, -8.859], [1.927, 5.779, -8.859], [5.781, 1.925, -8.859], [1.927, 1.925, -8.859], [1.927, 3.852, -7.502], [1.926, -0.002, -7.502], [5.78, -0.002, -7.502], [5.78, 3.852, -7.502], [3.853, 3.853, -6.14], [3.853, -0.0, -6.14], [-0.0, 3.853, -6.14], [-0.0, -0.0, -6.14], [3.854, 5.781, -4.769], [3.854, 1.927, -4.769], [0.0, 5.781, -4.769], [0.0, 1.927, -4.769], [5.781, 1.927, -3.406], [5.781, 5.781, -3.406], [1.927, 1.927, -3.406], [1.927, 5.781, -3.406], [5.781, 3.854, -2.044], [5.781, 0.0, -2.044], [1.927, 3.854, -2.044], [1.927, 0.0, -2.044], [0.0, 0.0, -0.681], [0.0, 3.854, -0.681], [3.854, 0.0, -0.681], [3.854, 3.854, -0.681], [0.0, 1.927, 0.681], [0.0, 5.781, 0.681], [3.854, 1.927, 0.681], [3.854, 5.781, 0.681], [1.927, 5.781, 2.044], [1.927, 1.927, 2.044], [5.781, 5.781, 2.044], [5.781, 1.927, 2.044], [1.927, 0.0, 3.406], [1.927, 3.854, 3.406], [5.781, 0.0, 3.406], [5.781, 3.854, 3.406], [3.854, 3.854, 4.769], [3.854, 0.0, 4.769], [7.708, 3.854, 4.769], [7.708, 0.0, 4.769], [3.854, 5.78, 6.134], [3.854, 1.927, 6.134], [7.708, 5.78, 6.134], [7.708, 1.927, 6.134], [5.78, 1.925, 7.502], [5.78, 5.779, 7.502], [1.927, 1.925, 7.503], [1.927, 5.779, 7.503], [1.927, 7.706, 8.861], [1.927, 3.852, 8.861], [5.781, 3.852, 8.861], [5.78, 7.706, 8.861], [3.854, 3.85, 10.213], [3.854, 7.704, 10.213], [0.0, 3.85, 10.213], [-0.0, 7.704, 10.213], [3.855, 5.776, 11.598], [0.002, 1.922, 11.598], [3.855, 1.922, 11.598], [0.002, 5.776, 11.598], [1.929, 1.921, 13.032], [1.929, 5.775, 13.032], [5.782, 5.775, 13.032], [5.782, 1.922, 13.032], [3.856, 7.702, 13.205], [3.855, 3.848, 13.205], [0.002, 3.848, 13.205], [0.002, 7.702, 13.205], [3.855, 1.921, 15.081], [0.001, 5.775, 15.081], [0.001, 1.921, 15.081], [3.855, 5.775, 15.081], [1.928, 7.702, 15.171], [1.928, 3.848, 15.171], [5.782, 3.848, 15.171], [5.782, 7.702, 15.171], [1.928, 5.775, 17.142], [1.928, 1.921, 17.142], [5.782, 5.775, 17.142], [5.782, 1.921, 17.142], [3.855, 7.702, 17.153], [3.855, 3.848, 17.153], [0.001, 7.702, 17.153], [0.001, 3.848, 17.153], [1.928, 7.701, 19.194], [1.928, 3.848, 19.194], [5.782, 7.701, 19.194], [5.782, 3.848, 19.194], [0.002, 1.921, 19.195], [0.001, 5.774, 19.195], [3.855, 1.921, 19.195], [3.855, 5.774, 19.195], [0.001, 7.701, 21.246], [0.001, 3.848, 21.246], [3.855, 7.701, 21.246], [3.855, 3.848, 21.246], [1.928, 1.921, 21.235], [1.928, 5.774, 21.235], [5.782, 1.92, 21.235], [5.782, 5.774, 21.235]]}}, {"contact_face": "(100)", "contact_strains_percent": [-1.1, -3.8], "area_angstrom2": 59.4, "formula": "Ga35P36Pd42Ta10", "electron_barrier_eV": 1.21, "hole_barrier_eV": 1.03, "interface_energy_J_per_m2": 0.57, "rough_electron_barriers_at_the_semiconductors_upper_and_lower_faces_from_the_field_in_its_middle_eV": [1.29, 1.12], "k_mesh": [4, 4, 1], "largest_force_eV_per_angstrom": 0.071, "relaxation_settled": true, "thickest_mixed_layer_angstrom": 0.4, "contact_atoms": 52, "contact_atoms_over_3.6_angstrom_from_the_semiconductors": 25, "structure_from_the_learned_potential": {"lattice_angstrom": [[7.707, 0.0, 0.0], [0.0, 7.707, 0.0], [-0.003, 3.856, 36.922]], "species": ["Pd", "Pd", "Ta", "Ta", "Pd", "Pd", "Pd", "Pd", "Ga", "Pd", "Pd", "Pd", "Pd", "Pd", "Pd", "Ga", "P", "P", "P", "P", "Ga", "Ga", "Ga", "Ga", "P", "P", "P", "P", "Ga", "Ga", "Ga", "Ga", "P", "P", "P", "P", "Ga", "Ga", "Ga", "Ga", "P", "P", "P", "P", "Ga", "Ga", "Ga", "Ga", "P", "P", "P", "P", "Ga", "Ga", "Ga", "Ga", "P", "P", "P", "P", "Ga", "Ga", "Ga", "Ga", "P", "P", "P", "P", "Ga", "Ga", "Ga", "Ga", "P", "P", "P", "P", "Ga", "Ga", "Ga", "Ga", "P", "P", "P", "P", "Pd", "Pd", "Pd", "Pd", "Pd", "Pd", "Ga", "Pd", "Pd", "Ta", "Ta", "Pd", "Pd", "Pd", "Pd", "Pd", "Pd", "Ta", "Ta", "Pd", "Pd", "Pd", "Pd", "Pd", "Pd", "Ta", "Ta", "Pd", "Pd", "Pd", "Pd", "Pd", "Pd", "Ta", "Ta", "Pd", "Pd", "Pd", "Pd"], "cartesian_positions_angstrom": [[1.947, 3.849, -13.854], [5.775, 3.848, -13.852], [5.821, -0.006, -13.859], [1.898, -0.006, -13.858], [0.008, 5.812, -13.816], [0.008, 1.886, -13.815], [3.862, 5.852, -13.798], [3.861, 1.844, -13.8], [0.009, 3.852, -11.883], [1.959, 5.82, -11.834], [5.762, 5.824, -11.835], [5.757, 1.863, -11.836], [1.963, 1.87, -11.836], [0.01, -0.004, -11.73], [3.864, 3.849, -11.647], [3.862, -0.005, -11.616], [0.003, 5.789, -10.308], [0.004, 1.922, -10.311], [3.857, 5.694, -10.213], [3.857, 2.012, -10.214], [5.806, 5.771, -8.841], [1.908, 5.77, -8.842], [5.807, 1.933, -8.843], [1.907, 1.932, -8.843], [5.786, -0.001, -7.503], [1.922, -0.002, -7.502], [5.795, 3.851, -7.48], [1.915, 3.851, -7.481], [3.855, 3.854, -6.127], [3.855, 0.001, -6.133], [0.002, 3.855, -6.112], [0.001, 0.001, -6.127], [3.854, 5.781, -4.769], [3.854, 1.927, -4.769], [0.0, 5.781, -4.769], [0.0, 1.927, -4.769], [5.781, 1.927, -3.406], [5.781, 5.781, -3.406], [1.927, 1.927, -3.406], [1.927, 5.781, -3.406], [5.781, 3.854, -2.044], [5.781, 0.0, -2.044], [1.927, 3.854, -2.044], [1.927, 0.0, -2.044], [0.0, 0.0, -0.681], [0.0, 3.854, -0.681], [3.854, 0.0, -0.681], [3.854, 3.854, -0.681], [0.0, 1.927, 0.681], [0.0, 5.781, 0.681], [3.854, 1.927, 0.681], [3.854, 5.781, 0.681], [1.927, 5.781, 2.044], [1.927, 1.927, 2.044], [5.781, 5.781, 2.044], [5.781, 1.927, 2.044], [1.927, 0.0, 3.406], [1.927, 3.854, 3.406], [5.781, 0.0, 3.406], [5.781, 3.854, 3.406], [3.854, 3.854, 4.769], [3.854, 0.0, 4.769], [7.708, 3.854, 4.769], [7.708, 0.0, 4.769], [3.852, 5.777, 6.126], [3.852, 1.928, 6.127], [7.706, 5.779, 6.137], [7.706, 1.927, 6.137], [5.773, 5.77, 7.492], [1.933, 1.937, 7.493], [5.773, 1.937, 7.492], [1.933, 5.77, 7.492], [5.756, 7.706, 8.843], [1.948, 7.706, 8.844], [5.756, 3.853, 8.868], [1.95, 3.853, 8.869], [-0.002, 7.704, 10.147], [-0.0, 3.851, 10.169], [3.852, 7.705, 10.257], [3.854, 3.852, 10.276], [-0.0, 1.904, 11.584], [0.001, 5.795, 11.585], [3.854, 1.882, 11.676], [3.855, 5.821, 11.68], [5.789, 1.769, 13.022], [1.919, 1.769, 13.021], [5.791, 5.928, 13.024], [1.918, 5.927, 13.024], [0.001, 3.849, 13.112], [3.856, 3.85, 13.116], [0.003, 7.706, 13.448], [3.854, 5.756, 15.075], [3.854, 1.95, 15.077], [5.76, 3.852, 15.054], [1.946, 3.852, 15.055], [0.001, 5.726, 15.111], [0.001, 1.978, 15.112], [5.749, 7.706, 15.178], [1.96, 7.707, 15.178], [3.854, 3.853, 17.074], [0.001, 3.853, 17.092], [3.855, 7.706, 17.093], [-0.001, 7.706, 17.06], [5.778, 1.944, 17.106], [1.933, 1.943, 17.106], [5.778, 5.762, 17.105], [1.933, 5.763, 17.105], [1.928, 7.706, 19.096], [5.784, 7.706, 19.095], [1.932, 3.852, 19.086], [5.779, 3.852, 19.086], [3.857, 5.764, 19.104], [0.003, 5.768, 19.1], [3.856, 1.942, 19.104], [0.003, 1.937, 19.1], [0.002, 3.853, 21.102], [3.857, 3.852, 21.109], [0.002, 7.705, 21.133], [3.856, 7.706, 21.134], [1.934, 1.926, 21.093], [5.782, 1.924, 21.093], [1.934, 5.778, 21.094], [5.782, 5.78, 21.094]]}, "structure_relaxed_in_r2scan": {"lattice_angstrom": [[7.707, 0.0, 0.0], [0.0, 7.707, 0.0], [-0.003, 3.856, 36.932]], "species": ["Pd", "Pd", "Ta", "Ta", "Pd", "Pd", "Pd", "Pd", "Ga", "Pd", "Pd", "Pd", "Pd", "Pd", "Pd", "Ga", "P", "P", "P", "P", "Ga", "Ga", "Ga", "Ga", "P", "P", "P", "P", "Ga", "Ga", "Ga", "Ga", "P", "P", "P", "P", "Ga", "Ga", "Ga", "Ga", "P", "P", "P", "P", "Ga", "Ga", "Ga", "Ga", "P", "P", "P", "P", "Ga", "Ga", "Ga", "Ga", "P", "P", "P", "P", "Ga", "Ga", "Ga", "Ga", "P", "P", "P", "P", "Ga", "Ga", "Ga", "Ga", "P", "P", "P", "P", "Ga", "Ga", "Ga", "Ga", "P", "P", "P", "P", "Pd", "Pd", "Pd", "Pd", "Pd", "Pd", "Ga", "Pd", "Pd", "Ta", "Ta", "Pd", "Pd", "Pd", "Pd", "Pd", "Pd", "Ta", "Ta", "Pd", "Pd", "Pd", "Pd", "Pd", "Pd", "Ta", "Ta", "Pd", "Pd", "Pd", "Pd", "Pd", "Pd", "Ta", "Ta", "Pd", "Pd", "Pd", "Pd"], "cartesian_positions_angstrom": [[1.912, 3.85, -13.861], [5.802, 3.849, -13.86], [5.817, -0.004, -13.836], [1.896, -0.004, -13.836], [0.003, 5.824, -13.797], [0.003, 1.875, -13.796], [3.857, 5.834, -13.813], [3.857, 1.866, -13.814], [0.004, 3.85, -11.869], [1.958, 5.85, -11.852], [5.756, 5.851, -11.853], [5.753, 1.847, -11.852], [1.96, 1.848, -11.852], [0.004, -0.003, -11.696], [3.858, 3.851, -11.65], [3.856, -0.005, -11.624], [0.002, 5.771, -10.287], [0.002, 1.934, -10.289], [3.856, 5.7, -10.205], [3.855, 2.004, -10.206], [5.803, 5.77, -8.858], [1.907, 5.771, -8.859], [5.804, 1.933, -8.86], [1.907, 1.933, -8.859], [5.787, -0.001, -7.512], [1.921, -0.002, -7.512], [5.792, 3.852, -7.491], [1.916, 3.852, -7.491], [3.854, 3.853, -6.139], [3.854, -0.0, -6.147], [0.0, 3.853, -6.126], [-0.0, -0.0, -6.139], [3.854, 5.781, -4.769], [3.854, 1.927, -4.769], [0.0, 5.781, -4.769], [0.0, 1.927, -4.769], [5.781, 1.927, -3.406], [5.781, 5.781, -3.406], [1.927, 1.927, -3.406], [1.927, 5.781, -3.406], [5.781, 3.854, -2.044], [5.781, 0.0, -2.044], [1.927, 3.854, -2.044], [1.927, 0.0, -2.044], [0.0, 0.0, -0.681], [0.0, 3.854, -0.681], [3.854, 0.0, -0.681], [3.854, 3.854, -0.681], [0.0, 1.927, 0.681], [0.0, 5.781, 0.681], [3.854, 1.927, 0.681], [3.854, 5.781, 0.681], [1.927, 5.781, 2.044], [1.927, 1.927, 2.044], [5.781, 5.781, 2.044], [5.781, 1.927, 2.044], [1.927, 0.0, 3.406], [1.927, 3.854, 3.406], [5.781, 0.0, 3.406], [5.781, 3.854, 3.406], [3.854, 3.854, 4.769], [3.854, 0.0, 4.769], [7.708, 3.854, 4.769], [7.708, 0.0, 4.769], [3.853, 5.777, 6.13], [3.853, 1.93, 6.13], [7.707, 5.78, 6.136], [7.707, 1.927, 6.136], [5.776, 5.775, 7.5], [1.93, 1.93, 7.501], [5.776, 1.93, 7.501], [1.93, 5.775, 7.501], [5.749, 7.706, 8.854], [1.955, 7.706, 8.854], [5.766, 3.853, 8.868], [1.939, 3.853, 8.868], [-0.001, 7.705, 10.141], [-0.001, 3.851, 10.194], [3.852, 7.705, 10.282], [3.853, 3.852, 10.258], [-0.001, 1.886, 11.594], [-0.001, 5.816, 11.595], [3.853, 1.913, 11.646], [3.853, 5.79, 11.646], [5.776, 1.806, 13.025], [1.93, 1.808, 13.025], [5.776, 5.896, 13.026], [1.93, 5.895, 13.026], [-0.001, 3.851, 13.102], [3.853, 3.851, 13.139], [-0.0, 7.705, 13.466], [3.853, 5.75, 15.091], [3.853, 1.953, 15.092], [5.766, 3.851, 15.051], [1.939, 3.852, 15.051], [-0.001, 5.72, 15.099], [-0.001, 1.983, 15.099], [5.752, 7.705, 15.188], [1.953, 7.705, 15.188], [3.853, 3.852, 17.102], [-0.001, 3.851, 17.11], [3.853, 7.705, 17.087], [-0.001, 7.705, 17.06], [5.78, 1.944, 17.107], [1.926, 1.944, 17.108], [5.78, 5.759, 17.107], [1.926, 5.759, 17.107], [1.933, 7.705, 19.102], [5.773, 7.705, 19.102], [1.925, 3.852, 19.099], [5.781, 3.851, 19.099], [3.853, 5.763, 19.11], [-0.001, 5.773, 19.11], [3.853, 1.94, 19.11], [-0.001, 1.93, 19.11], [-0.001, 3.852, 21.12], [3.854, 3.852, 21.111], [-0.0, 7.705, 21.152], [3.853, 7.705, 21.162], [1.928, 1.926, 21.109], [5.779, 1.925, 21.109], [1.927, 5.777, 21.109], [5.78, 5.778, 21.109]]}}], "notes_on_the_results": {"notes": ["in cell 1 the two interfaces together are rich in the semiconductor's anions, as the search could choose among a face's endings and add atoms; a real contact with fewer to draw on could have another barrier", "the search could add or remove atoms at the chemical potentials given, as if from a reservoir, and the interface energy includes what that gained; had the two crystals been their only source, with pure elements left over, the same cells would give 1.12 J/m², or less if those elements reacted in turn"]}, "run_times": ["structure search with the learned potential PET-MAD, 3 runs (123 to 154 atoms): 529 to 747 s each on 16 vCPUs (AMD EPYC).", "r²SCAN relaxation in our DFT code, 2 runs (123 to 124 atoms): 152 to 203 s each on 16 vCPUs (AMD EPYC, Intel Xeon).", "r²SCAN single point in our DFT code (124 atoms): 1,225 s on 16 vCPUs (Intel Xeon).", "r²SCAN single point in our DFT code (123 atoms): 149 s on 16 vCPUs (AMD EPYC)."]}